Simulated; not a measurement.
{"fragment": "NO", "formula": "NO", "face": "Ni₂Al₃(10-11)", "about": "Part of a network of reactions for the thermal atomic layer deposition of Ni2Al3 on itself. The slab was cut from the crystal at rev-vdW-DF2's lattice (a = 4.023, c = 4.895 Å), and is 8.5 Å thick, with its lowest 56% of atoms held and Al outermost. In rev-vdW-DF2 it had the lowest surface energy of 27 endings of 9 low-index faces that aren't polar, each in its smallest cell, at chemical potentials midway between those of the film's equilibria with its two neighbouring solids. In rev-vdW-DF2's tests of this slab with Cl, CO and an adatom, a finer k-mesh than the energies' moved an energy of adsorption by up to 0.01 eV (0.9%), a wider cell (where the site was the same) by 0.01 eV (0.9%), and more held layers by 0.04 eV (2.9%), where the percentages are of those energies' mean size.", "method": "Plane-wave PAW DFT. rev-vdW-DF2 made the structures and vibrations, from starts that learned potentials proposed, and r²SCAN+rVV10, optB88-vdW and RPBE are single points on those structures. optB88-vdW is close kin to rev-vdW-DF2, so their agreement shows little, and RPBE has no dispersion, so it binds large fragments too weakly. A star marks what is adsorbed. Each fragment is alone in its cell on a clean face, where a film that grows is crowded and rough. Energies are electronic, with no zero-point energy unless they say so. The slab is Al60Ni30, with its lowest 50 atoms held, in a cell of 1.21 nm² by 22.5 Å, with a dipole correction. Its k-mesh is 2×2 shifted for structures and 3×3 for energies, which are extrapolated from a Gaussian smearing of 0.2 eV. Each energy had a search for lower electronic states. rev-vdW-DF2's also tested for a magnet, and the other methods have spin only where it found one. Free molecules and solids were relaxed in rev-vdW-DF2 too, in cells and meshes of their own, and each method has one cutoff for them and the slab. Atoms count as bonded within 1.22 times the sum of their covalent radii plus 0.1 Å, and hollows of different stacking aren't told apart. Wavenumbers are with the slab held still, so by the reduced mass the stretch of a bond to one of its atoms is too low, by up to about half where that atom is much the lighter.", "search": "The learned potential PET-MAD relaxed 40 starts, which were made by docking it at random sites. It then tried 16 changes to the lowest. Another learned potential relaxed 48 more starts. DFT relaxed 2 of the proposed structures.", "known_errors": ["Against 9 binding energies of H, O and small molecules on Ru, Rh and Ir, derived from measurements, the mean absolute error was 0.33 eV (29% of the mean size) in rev-vdW-DF2, 0.49 (43%) in r²SCAN+rVV10, 0.33 (29%) in optB88-vdW and 0.29 (25%) in RPBE. In rev-vdW-DF2, all of them were too strong. RPBE's error is mostly that of NH₃ and two alkanes, which it binds too weakly or not at all. In rev-vdW-DF2, 7 differences between them of over 0.2 eV (0.61 on average) were 25% off, and 100% had the right sign. So rev-vdW-DF2 missed our pass mark (0.2 eV and 25%, with differences under 50% off and 85% right in sign). Trends between faces are barely tested. No measured case had a halogen, a precursor or a large ligand, or was on Mo or a compound.", "A random 75 early fragments were searched again, about three times as hard and from another seed. In rev-vdW-DF2 that found a state over 0.1 eV lower (3% of a mean formation energy) in 6 of them, by at most 0.8 eV. The larger ones among them had had about 50 to 65 starts on PET-MAD, where later ones have 112."], "first_starts_that_became_something_else_on_PET-MAD": {"N* + O*": 11}, "adsorption_energy_eV": {"reaction": "NO(g) → NO*", "unpaired_electrons_in_the_gas": 1, "rev-vdW-DF2": -4.17, "r²SCAN+rVV10": -4.38, "optB88-vdW": -4.31, "RPBE": -3.3, "range": "1.08 eV, 27% of their mean size (0.21 eV without RPBE)", "signs": "agree"}, "formation_energy_eV": {"reaction": "NH3(g) + H2O(g) → NO* + 2.5 H2(g)", "rev-vdW-DF2": 0.04, "r²SCAN+rVV10": 0.07, "optB88-vdW": -0.21, "RPBE": 0.79, "range": "1.00 eV, 360% of their mean size (0.28 eV without RPBE)", "signs": "differ"}, "desorption": {"about": "Whole, by detailed balance with an ideal gas, assuming that every collision sticks with no barrier, on 15 sites a nm². It may react sooner. The adsorbate's atoms vibrate harmonically on a rigid slab, with imaginary modes and those under 50 cm⁻¹ raised to that, which understates the entropy of what is loosely bound.", "°C": [200, 300, 400], "rev-vdW-DF2_zero_point_change_on_adsorbing_eV": 0.05, "free_energy_of_adsorption_at_10_Pa_eV": {"rev-vdW-DF2": [-2.89, -2.63, -2.37], "r²SCAN+rVV10": [-3.11, -2.85, -2.59], "optB88-vdW": [-3.04, -2.77, -2.51], "RPBE": [-2.03, -1.76, -1.5]}, "log10_rate_constant_per_s": {"rev-vdW-DF2": [-26.7, -19.0, -13.7], "r²SCAN+rVV10": [-29.0, -20.9, -15.3], "optB88-vdW": [-28.2, -20.3, -14.7], "RPBE": [-17.4, -11.4, -7.2], "range": [11.6, 9.5, 8.1], "range_without_RPBE": [2.3, 1.9, 1.6]}}, "in_rev-vdW-DF2": {"bonded": "N to 2 Al; O to 2 Al", "bonds_to_the_slab_Å": {"N1–Al(s)": [1.85, 1.88], "O2–Al(s)": [1.86, 1.9]}, "own_bonds_Å": {"N1–O2": 1.54}, "bader_charge_e": -2.53, "bader_charges_e": {"N1": -1.35, "O2": -1.18}, "work_function_eV": {"clean": 3.87, "with_it": 4.07}, "largest_move_of_a_slab_atom_Å": 0.22, "wavenumbers_cm-1": "223 373 403 451 620 662", "poses_and_their_eV_above_it_on_the_structures_mesh": [["N to 2 Al; O to 2 Al", 0.0], ["N to 4 Al; O to 1 Al", 0.55]], "structure_Å": "N1 0.00 0.00 1.05; O2 1.51 0.34 1.11; Al(s) -1.05 1.18 0.03; Al(s) -0.33 -1.50 0.02; Al(s) 2.49 -0.86 0.02; Al(s) 1.75 1.83 0.02"}, "run_times": ["a search for a fragment's poses with the learned potential PET-MAD (92 atoms): 333 s on 16 vCPUs (AMD EPYC).", "relaxations with a learned potential, and not DFT (92 atoms): 7 s on one shared H100.", "rev-vdW-DF2 relaxation of a slab, 3 runs (90 to 92 atoms): 31 to 63 s each on 16 vCPUs (AMD EPYC).", "rev-vdW-DF2 single point on a slab, with a search for lower electronic states, 3 runs (90 to 92 atoms): 27 to 282 s each on 16 vCPUs (AMD EPYC, Intel Xeon).", "r²SCAN+rVV10 single point on a slab, with a search for lower electronic states, 2 runs (90 to 92 atoms): 115 to 164 s each on 16 vCPUs (AMD EPYC).", "optB88-vdW single point on a slab, with a search for lower electronic states, 2 runs (90 to 92 atoms): 38 to 55 s each on 16 vCPUs (AMD EPYC, Intel Xeon).", "RPBE single point on a slab, with a search for lower electronic states, 2 runs (90 to 92 atoms): 31 to 39 s each on 16 vCPUs (AMD EPYC).", "rev-vdW-DF2 force constants of an adsorbate by finite differences in the DFT code (92 atoms): 170 s on 16 vCPUs (Intel Xeon)."]}